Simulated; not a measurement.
{"material": "amorphous SiO₂/largely crystalline HfO₂ with an oxide layer of Po, at 10.9×10¹⁴ cations/cm²", "family": "thinner and thicker dipole layers between amorphous silica and largely crystalline hafnia", "design": {"dopant": "Po", "codopant": null, "share": 50, "cations": 12}, "added_cations_1e14_per_cm2": {"Po": 10.88}, "method": "Learned potentials made this structure. NEP89 quenched the two films, and PET-MAD relaxed them, and then, with every mass set to 25 u, melted the middle of the stack at 5000 K, held it at 3200 K for 4.5 ps, cooled it to 1400 K in 9 ps and then to 100 K, and relaxed it. r²SCAN at 500 eV (PAW, Γ point, dipole correction) then relaxed it for up to 12 steps, towards 0.12 eV/Å. Atoms tagged 0 stayed where the potentials put them, and those tagged 2 moved as one body. The undoped stacks' and crystalline oxides' values were calculated beforehand in the DFT code, with the same PAW files. A threshold shift is the vacuum step of a blank, which is the same stack with a layer of HfO₂, less this stack's. The blank's layer has as many cations as this one. What HSE06 adds to the blank is taken from a blank with eight. No cell was tested for whether bonds still join the silica to the hafnia.", "check_against_measurements": "At this dose the method failed its check. With La, Al and Y, mean shifts from the blank were 0.37 V off, where predicting no shift gives 0.29, though the three came out in the measured order. From the stack with no layer, which wasn't the check's zero, they were 0.20 V off. The measured values were interpolated or scaled from other doses, and the other elements and quantities are unchecked at this one. No measured shift was compared for Po.", "limits": "There is no silicon channel, gate metal or fixed charge, and the layer was put at the interface by hand. The potentials have no explicit long-range electrostatics. PET-MAD's energies favour large dipoles more than r²SCAN's do, so it probably exaggerates differences between layers. The slab's free faces can set its gap. The melt's height is fixed by an assumed volume for each oxide, which the added thickness mostly repeats.", "note": "This is one small glass. Its step scatters from glass to glass by 0.6 to 1.2 V, depending on the layer, so only the mean of many is a prediction. A state's shares are as the DFT code divides it among the atoms, and another division would give other shares.", "zero_of_the_shifts": "The blank only adds HfO₂ to HfO₂, which should shift nothing, yet its vacuum step lies 0.41 ± 0.05 V from that of the stack with no layer, for an unknown cause. So the zero of these shifts is unsure by about that much, and those from the blank were mostly more negative than the measured ones.", "threshold_shift_of_all_cells_V": {"mean": -0.994, "standard_error": 0.062, "cells": 125, "mean_from_the_stack_with_no_layer": -0.578}, "r2SCAN": {"vacuum_step_hafnia_less_silica_eV": -0.064, "slab_gap_eV": 2.56, "highest_filled_state_shares": {"O": 0.95, "Si": 0.0, "Hf": 0.05, "Po": 0.0}, "lowest_empty_state_shares": {"O": 0.44, "Si": 0.01, "Hf": 0.01, "Po": 0.54}, "threshold_shift_V": -0.03, "largest_force_left_eV_per_angstrom": 0.224, "dopants": {"Po": {"effective_coordination_number": 3.81, "oxygen_bond_angstrom": 2.085, "share_of_its_oxygens_on_Si": 0.32, "share_of_its_oxygens_on_Hf": 0.6}}, "Si_O_Si_bridges": 41, "oxygens_on_one_Si": 14, "O_O_bonds": 0}, "HSE06_on_that_structure": {"vacuum_step_hafnia_less_silica_eV": -0.074, "slab_gap_eV": 3.491}, "structure_from_the_learned_potentials": {"cell_angstrom": [10.5, 10.5, 31.0], "elements": "O O O O Si O O Si O O O Si O O Si O O Si O O O O O O O O O O Si O Si O Si O O Si O Si O O O O Si O Si O O Si O O Si Si Si O O Si O O O O O Si Si O Si Si O Si Si Si O O O O O O O O O O O Hf Hf O Hf Hf O O O O O O O O O O O O O Hf O Hf O Hf O O O Hf O O O O Hf O O O O O Hf O Hf O Hf Hf Hf Hf Hf Hf Hf Hf O O O Hf Hf O O Hf O O O Hf O Hf O O Po O Po Po O O O O Po O O O O Po Po O Po O O O O O O O O O O Po Po O O Po Po Po", "tags": "101111010100111100110011010010011000100010010101010101110000000101001001112111112221212111222121222222121211122211112212112111112122122222221112111111111111111111111111111111111111", "positions_angstrom": [[0.926, 1.727, 9.905], [8.316, 8.392, 5.33], [1.511, 6.962, 17.258], [0.53, 1.531, 14.204], [0.665, 3.25, 10.348], [6.202, 0.377, 15.171], [6.318, 6.711, 5.152], [3.546, 3.584, 10.052], [1.421, 1.264, 5.406], [6.212, 0.908, 10.331], [6.534, 1.057, 5.83], [5.37, 5.598, 5.843], [4.056, 9.92, 10.079], [4.277, 4.901, 9.388], [8.881, 7.57, 10.674], [5.911, 6.874, 13.721], [9.181, 1.003, 5.472], [1.27, 0.757, 8.702], [3.745, 1.834, 20.23], [6.524, 1.848, 12.943], [0.269, 9.429, 5.606], [5.67, 9.144, 5.638], [4.203, 6.398, 17.826], [3.441, 7.467, 9.048], [2.613, 5.385, 7.446], [8.226, 7.265, 12.116], [7.86, 4.992, 8.008], [8.038, 2.604, 7.188], [3.749, 3.526, 15.155], [3.978, 0.631, 5.606], [2.709, 4.539, 6.062], [8.807, 6.487, 14.68], [3.695, 8.363, 10.42], [3.137, 3.019, 6.36], [5.168, 0.045, 7.904], [8.206, 8.943, 8.23], [1.22, 9.83, 9.445], [0.126, 0.5, 5.989], [1.202, 4.577, 5.47], [2.591, 0.856, 7.776], [3.599, 3.471, 11.679], [9.595, 8.329, 7.652], [6.825, 8.054, 5.913], [4.726, 7.564, 11.345], [2.78, 1.459, 6.275], [2.2, 3.456, 14.501], [8.992, 4.563, 5.668], [8.636, 7.682, 13.64], [10.44, 6.802, 5.678], [2.79, 6.732, 13.617], [10.389, 5.257, 6.151], [0.967, 9.262, 10.935], [3.793, 6.082, 8.287], [0.643, 10.413, 12.084], [9.722, 3.738, 9.815], [6.752, 0.627, 11.844], [3.939, 5.173, 5.174], [8.042, 10.459, 7.665], [7.034, 8.044, 7.542], [0.086, 0.824, 7.601], [4.993, 6.322, 7.244], [9.786, 8.22, 6.036], [7.77, 4.099, 6.658], [8.075, 8.702, 9.812], [9.235, 4.966, 8.877], [4.873, 0.656, 9.411], [6.305, 4.276, 6.0], [5.329, 0.082, 6.281], [5.951, 1.819, 14.492], [7.97, 1.132, 6.553], [10.423, 5.112, 7.785], [2.321, 8.467, 11.299], [10.275, 8.767, 18.924], [9.874, 5.896, 18.989], [5.948, 7.092, 25.794], [6.506, 4.889, 19.35], [5.054, 3.641, 21.869], [9.791, 3.654, 22.215], [2.071, 0.196, 18.943], [4.609, 0.167, 22.176], [8.711, 1.84, 24.032], [1.991, 8.837, 25.42], [4.577, 0.089, 24.321], [6.622, 2.882, 15.489], [9.824, 3.59, 24.321], [9.529, 5.258, 20.966], [5.989, 5.335, 23.838], [4.122, 2.138, 9.459], [9.548, 0.517, 19.731], [7.781, 8.0, 18.027], [8.39, 7.086, 25.847], [3.138, 0.088, 25.845], [3.462, 5.339, 24.033], [5.841, 7.17, 20.128], [0.697, 7.09, 25.792], [9.121, 3.808, 15.13], [5.948, 3.588, 25.796], [0.74, 8.836, 23.836], [3.138, 3.588, 25.848], [1.99, 5.338, 25.42], [8.389, 0.088, 25.845], [7.243, 8.837, 25.422], [0.698, 3.246, 11.975], [1.991, 1.836, 25.421], [3.719, 3.328, 16.728], [0.739, 5.339, 23.834], [9.699, 0.085, 22.25], [9.495, 9.151, 20.868], [4.78, 6.994, 22.274], [3.461, 1.839, 24.032], [8.713, 8.837, 24.032], [8.71, 5.339, 24.03], [0.131, 0.302, 18.002], [1.506, 1.53, 16.953], [2.533, 3.702, 19.159], [7.11, 5.417, 16.771], [8.389, 3.59, 25.848], [5.989, 1.83, 23.839], [1.28, 5.346, 18.565], [0.738, 1.829, 23.836], [0.14, 2.814, 15.93], [1.242, 1.77, 21.086], [7.241, 1.836, 25.423], [5.659, 8.757, 21.504], [2.708, 0.108, 20.806], [5.932, 5.508, 21.455], [3.122, 1.958, 18.054], [6.182, 6.695, 18.206], [4.576, 3.589, 24.325], [5.674, 1.729, 21.281], [3.138, 7.088, 25.846], [5.989, 8.836, 23.838], [3.435, 8.513, 15.897], [9.827, 0.089, 24.319], [7.241, 5.338, 25.423], [3.461, 8.838, 24.031], [0.698, 3.59, 25.79], [4.576, 7.09, 24.322], [5.948, 0.089, 25.794], [0.697, 0.088, 25.792], [9.462, 1.782, 17.2], [9.459, 1.855, 21.34], [10.06, 8.515, 13.541], [9.827, 7.089, 24.319], [5.935, 9.851, 12.4], [5.394, 8.609, 17.681], [5.581, 9.056, 14.243], [1.158, 9.33, 21.211], [4.444, 5.933, 12.73], [2.146, 8.516, 14.35], [3.482, 9.745, 13.543], [7.781, 5.78, 21.653], [1.063, 4.92, 20.719], [6.328, 2.102, 19.137], [9.531, 0.066, 13.501], [10.197, 7.2, 21.663], [10.239, 9.526, 16.483], [8.377, 0.376, 11.773], [1.971, 3.95, 9.7], [6.286, 10.43, 18.082], [3.162, 8.112, 17.949], [0.773, 4.264, 17.028], [2.166, 2.111, 12.903], [4.585, 4.781, 14.613], [7.616, 8.86, 21.274], [4.509, 0.658, 17.559], [2.221, 6.881, 19.702], [7.731, 8.909, 14.221], [9.016, 6.196, 9.876], [5.668, 10.296, 20.018], [8.984, 3.45, 19.861], [3.571, 8.79, 20.799], [4.337, 2.154, 14.398], [7.411, 4.82, 14.85], [1.965, 7.498, 21.608], [7.543, 1.692, 21.527], [10.354, 8.138, 10.873], [7.622, 3.443, 18.334], [2.421, 3.419, 21.198], [9.681, 7.648, 17.326]]}, "structure_after_r2SCAN": {"cell_angstrom": [10.5, 10.5, 31.0], "elements": "O O O O Si O O Si O O O Si O O Si O O Si O O O O O O O O O O Si O Si O Si O O Si O Si O O O O Si O Si O O Si O O Si Si Si O O Si O O O O O Si Si O Si Si O Si Si Si O O O O O O O O O O O Hf Hf O Hf Hf O O O O O O O O O O O O O Hf O Hf O Hf O O O Hf O O O O Hf O O O O O Hf O Hf O Hf Hf Hf Hf Hf Hf Hf Hf O O O Hf Hf O O Hf O O O Hf O Hf O O Po O Po Po O O O O Po O O O O Po Po O Po O O O O O O O O O O Po Po O O Po Po Po", "tags": "101111010100111100110011010010011000100010010101010101110000000101001001112111112221212111222121222222121211122211112212112111112122122222221112111111111111111111111111111111111111", "positions_angstrom": [[0.928, 1.727, 9.895], [8.316, 8.392, 5.33], [2.1, 6.817, 17.101], [0.824, 1.421, 14.13], [0.71, 3.246, 10.363], [6.604, 0.424, 14.98], [6.318, 6.711, 5.152], [3.601, 3.596, 10.04], [1.421, 1.264, 5.406], [6.326, 0.922, 10.237], [6.534, 1.057, 5.83], [5.37, 5.598, 5.843], [4.114, 9.951, 10.099], [4.309, 4.918, 9.379], [8.946, 7.588, 10.647], [6.116, 6.967, 13.677], [9.181, 1.003, 5.472], [1.27, 0.757, 8.702], [4.382, 1.766, 20.029], [6.756, 1.91, 12.772], [0.269, 9.429, 5.606], [5.67, 9.144, 5.638], [4.776, 6.31, 17.669], [3.453, 7.479, 9.029], [2.613, 5.385, 7.446], [8.382, 7.301, 12.127], [7.86, 4.992, 8.008], [8.038, 2.604, 7.188], [4.049, 3.508, 15.006], [3.978, 0.631, 5.606], [2.709, 4.539, 6.062], [9.204, 6.509, 14.591], [3.779, 8.372, 10.389], [3.137, 3.019, 6.36], [5.168, 0.045, 7.904], [8.206, 8.943, 8.23], [1.298, 9.813, 9.394], [0.126, 0.5, 5.989], [1.202, 4.577, 5.47], [2.591, 0.856, 7.776], [3.695, 3.517, 11.661], [9.595, 8.329, 7.652], [6.825, 8.054, 5.913], [4.866, 7.592, 11.249], [2.78, 1.459, 6.275], [2.467, 3.39, 14.42], [8.992, 4.563, 5.668], [8.902, 7.728, 13.616], [10.44, 6.802, 5.678], [3.077, 6.696, 13.457], [10.389, 5.257, 6.151], [1.062, 9.242, 10.878], [3.793, 6.082, 8.287], [0.782, 10.45, 11.965], [9.768, 3.774, 9.856], [6.954, 0.648, 11.719], [3.939, 5.173, 5.174], [8.042, 10.459, 7.665], [7.034, 8.044, 7.542], [0.086, 0.824, 7.601], [4.993, 6.322, 7.244], [9.786, 8.22, 6.036], [7.77, 4.099, 6.658], [8.101, 8.712, 9.817], [9.235, 4.966, 8.877], [4.934, 0.667, 9.404], [6.305, 4.276, 6.0], [5.329, 0.082, 6.281], [6.255, 1.859, 14.344], [7.97, 1.132, 6.553], [10.423, 5.112, 7.785], [2.403, 8.447, 11.276], [10.888, 8.676, 18.748], [10.513, 5.891, 18.93], [6.708, 7.037, 25.591], [7.112, 4.847, 19.175], [5.695, 3.6, 21.668], [10.539, 3.561, 22.021], [2.71, 0.09, 18.706], [5.313, 0.1, 21.965], [9.47, 1.785, 23.829], [2.75, 8.782, 25.218], [5.337, 0.034, 24.118], [6.935, 2.948, 15.301], [10.584, 3.535, 24.118], [10.209, 5.212, 20.886], [6.749, 5.28, 23.635], [4.169, 2.143, 9.465], [10.202, 0.442, 19.546], [8.388, 7.916, 17.824], [9.15, 7.031, 25.644], [3.898, 0.033, 25.642], [4.221, 5.284, 23.83], [6.465, 7.134, 19.921], [1.457, 7.035, 25.59], [9.54, 3.724, 14.993], [6.708, 3.533, 25.593], [1.5, 8.781, 23.633], [3.898, 3.533, 25.646], [2.75, 5.283, 25.218], [9.149, 0.032, 25.642], [8.002, 8.782, 25.219], [0.829, 3.177, 11.987], [2.75, 1.781, 25.218], [4.079, 3.362, 16.582], [1.498, 5.284, 23.631], [10.351, 0.016, 22.055], [10.154, 9.076, 20.711], [5.462, 6.951, 22.071], [4.221, 1.784, 23.829], [9.472, 8.782, 23.829], [9.47, 5.284, 23.828], [0.713, 0.186, 17.802], [2.007, 1.512, 16.808], [3.092, 3.607, 19.034], [7.626, 5.352, 16.606], [9.149, 3.534, 25.645], [6.748, 1.775, 23.636], [1.894, 5.261, 18.466], [1.498, 1.774, 23.634], [0.592, 2.762, 15.847], [1.87, 1.66, 20.846], [8.001, 1.781, 25.22], [6.32, 8.719, 21.308], [3.388, 0.017, 20.571], [6.598, 5.46, 21.276], [3.667, 1.91, 17.902], [6.752, 6.682, 18.019], [5.335, 3.534, 24.122], [6.312, 1.695, 21.076], [3.898, 7.033, 25.643], [6.749, 8.781, 23.635], [3.792, 8.475, 15.749], [10.587, 0.034, 24.116], [8.001, 5.283, 25.22], [4.221, 8.783, 23.828], [1.458, 3.535, 25.587], [5.336, 7.035, 24.119], [6.708, 0.034, 25.591], [1.457, 0.033, 25.59], [9.94, 1.596, 16.997], [10.102, 1.776, 21.162], [10.291, 8.606, 13.436], [10.587, 7.034, 24.116], [6.156, 9.874, 12.307], [5.963, 8.583, 17.365], [5.824, 9.114, 14.156], [1.834, 9.286, 21.03], [4.763, 5.948, 12.631], [2.422, 8.434, 14.301], [3.62, 9.789, 13.493], [8.442, 5.769, 21.442], [1.775, 4.905, 20.629], [6.965, 2.069, 18.942], [9.74, 0.108, 13.386], [10.875, 7.16, 21.582], [10.924, 9.349, 16.29], [8.572, 0.389, 11.675], [2.02, 3.93, 9.704], [6.838, 10.391, 17.849], [3.703, 7.999, 17.811], [1.079, 4.213, 17.014], [2.363, 2.075, 12.818], [4.855, 4.748, 14.414], [8.263, 8.827, 20.989], [5.11, 0.708, 17.32], [2.756, 6.885, 19.548], [7.975, 8.906, 14.238], [9.007, 6.201, 9.866], [6.247, 10.227, 19.756], [9.623, 3.432, 19.714], [4.229, 8.705, 20.583], [4.628, 2.122, 14.282], [7.881, 4.776, 14.712], [2.613, 7.469, 21.482], [8.182, 1.617, 21.276], [10.432, 8.134, 10.784], [8.249, 3.43, 18.229], [3.005, 3.309, 21.084], [10.281, 7.502, 17.216]]}, "run_times": ["melt and quench of 2 cells with the learned potential PET-MAD, 64 runs (180 atoms): 2,282 to 5,614 s each on 4 vCPUs (AMD EPYC, Intel Xeon).", "r²SCAN relaxation, 125 runs (180 atoms): 620 to 2,383 s each on 16 vCPUs (AMD EPYC, Intel Xeon).", "HSE06 single point, 4 runs (180 atoms): 995 to 1,113 s each on 16 vCPUs (AMD EPYC)."]}